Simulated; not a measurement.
{"formula": "RbKUF6", "space_group": "P-31c", "property": "refractive index and optical absorption", "method": {"name": "r²SCAN+U by independent particles, moved to HSE06's gap, without excitons, local fields, phonons or spin–orbit coupling", "program": "dft", "known_error": "We have no test on magnets, and in our tests on 54 other crystals with direct gaps over 1.2 eV, it missed the refractive index measured below the gap by 3% on average."}, "notes": ["In a magnet one shift for all transitions is crude, and those within an ion's own shell, which colour many such crystals, are missing. Its magnetic order, with its orbitals, has less symmetry than the given structure, and so adds to any difference between polarisations. Domains, or warmth, would average that part out. With uranium, spin–orbit coupling could lower the edge by anything from almost nothing to about 1.2 eV, and no value from this spectrum is corrected for that. If p, d or f levels of uranium form a band edge, spin–orbit coupling mixes them, which can brighten a weak or forbidden transition, though not one that parity forbids, and can shrink the spread between polarisations. r²SCAN+U misplaces the f levels of uranium, so the transitions from or to them are unreliable.", "Spin–orbit coupling, which is left out, splits a partly filled f shell, and may change the gap and this spectrum markedly.", "The onsets share the error of HSE06's gap. We have no test on such magnets, and in our tests on four magnetic dioxides of actinides HSE06 missed the measured gap by 0.3 eV on average.", "The remaining notes are on the crystal's structure and ground state.", "The ground state's moments on uranium are the spins alone, without the orbital moments that spin–orbit coupling brings. The real moments on uranium, and their order, may be quite different, or they may vanish.", "In our tests on UO₂, CeO₂ and CeF₃, the gap in r²SCAN+U was about 1 to 3 eV too narrow (against the measured gaps in Chen and Kaltsoyannis, J. Phys. Chem. C 126, 11426, 2022; Lukens et al., Chemical Science, 2023; and Itoh et al., Journal of Luminescence, 2009).", "With spin–orbit coupling a gap in r²SCAN+U is usually too narrow, so it needn't be nearer the real one than the gap without.", "r²SCAN+U can choose the wrong magnetic order, or give one to a crystal that really has none."], "caution": "The crystal's structure or ground state is in some doubt; see the notes after the results.", "values": {"refractive_index_at_long_wavelengths": 1.41, "electronic_permittivity": 2.0, "refractive_index_at_589_nm": 1.42, "refractive_index_at_589_nm_by_polarisation": {"across c": 1.43, "along c": 1.41}, "birefringence_at_long_wavelengths": 0.022, "birefringence_at_589_nm": 0.022, "abbe_number": 71, "onset_of_direct_absorption_at_1_per_μm_eV": 6.18, "onset_above_band_gap_eV": 2.54, "onset_of_direct_absorption_at_10_per_μm_eV": 6.7, "direct_absorption_at_589_nm_per_μm": 0, "efficiency_of_an_ideal_solar_cell_0.5_μm_thick_by_direct_absorption_percent": 0.0}, "structure": {"cell": {"a": 6.678, "c": 10.262}, "sites": [["Rb", "2b", 0, 0, 0], ["K", "2c", "1/3", "2/3", 0.25], ["U", "2d", "2/3", "1/3", 0.25], ["F", "12i", 0.0514, 0.3906, 0.6379]], "relaxed_in": "r²SCAN+U (U = 1 eV on uranium)", "starting_structure": "a calculated one from the Alexandria database"}, "ground_state": {"method": "r²SCAN+U", "program": "dft", "energy_above_hull_meV_per_atom": 93, "magnetic_order": "ferromagnetic", "kind_of_order_is_decided_in_this_method": false}, "notes_on_the_results": {"notes": ["Every transition is moved up by 1.38 eV, which makes the least direct gap 3.64 eV, as in HSE06. That is also its band gap.", "The transition across r²SCAN+U's least direct gap, at Γ, is forbidden or nearly so: its Kane energy 2|p|²/m is under 0.01 eV. No transition at that point up to 3.0 eV higher has a mean Kane energy of 1 eV.", "Direct absorption that is under 1 per μm, but can still matter in a thick piece, begins at the least direct gap of 3.64 eV.", "Some polarisation reaches 1 per μm at 6.08 eV, and at 6.58 eV all of them do, a spread of 0.50 eV. By axis, it is first reached at 6.15 eV across c and 6.34 eV along c.", "Up to 11 eV, the mean ε₂, smoothed by 0.1 eV, has 5 peaks, of which the lowest in energy and the most prominent are 0.57 at 6.8 eV, 0.62 at 8.6 eV, 1.2 at 9.7 eV and 1.2 at 10.1 eV.", "The remaining notes are on the crystal's structure and ground state.", "The magnetic order is undecided, since the lowest states are too close to rank with confidence.", "An order of the f orbitals strains the crystal by up to 0.9% and shifts atoms by up to 0.03 Å, which is averaged out in the structure that is given."]}, "run_times": {"this_property": ["HSE06 single point with band energies, 2 runs (18 atoms, 18 k-points, bands at 4 k-points, spin-polarised): 5.8 to 20 min each on 16 vCPUs (Intel Xeon).", "PBEsol+U single point, 2 runs (18 atoms, 12 k-points, spin-polarised): 26 to 34 s each on 4 vCPUs (Intel Xeon).", "PBEsol+U search for the lowest filling of the orbitals (18 atoms, 12 k-points, spin-polarised, light settings): 3.2 min on 4 vCPUs (Intel Xeon).", "r²SCAN+U single point with independent-particle optics, 2 runs (18 atoms, 108 k-points, spin-polarised): 64 s (1 k-point for the optics, 54 empty bands) and 20 min (99 empty bands, k·p interpolation between the k-points) on 16 vCPUs (Intel Xeon).", "Together these used 13 vCPU-hours."]}}